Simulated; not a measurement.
{"title": "H₂O breaking the Si–C back bond of (*C)₂Si(OH)₂, on 4H-SiC(0001), with one H on each top Si atom (after 1 H₂O)", "sort": "cleavage of a back bond", "process": "chemical etching, by neutral molecules or atoms in a vacuum, with no ions, light or solvent", "equation": "(*C)₂Si(OH)₂ + H₂O(g) → (*C)Si(OH)₃ + *CH", "notation": "A star marks an atom that is bound to the rest of the solid, a dot a dangling bond, and (g) one molecule or atom in the gas.", "surface": "4H-SiC(0001), with one H on each top Si atom. On the reacting Si atom, OH took the place of H. The surface had already been through (*C)₃Si(OH) + H₂O(g) → (*C)₂Si(OH)₂ + *CH. Each earlier step gave the lowest such product that a search found, whatever its barrier.", "molecules": ["H₂O, water"], "series": [{"series": "A molecule breaks one of a surface atom's bonds (the etchant: H₂O; the surface: 4H-SiC(0001), with one H on each top Si atom; the site: 1; the bond: to *C (a back bond); the atom's end groups: (OH)₂; the atom's bonds to the solid: 2; the earlier steps: 1 × H₂O)", "what_changes": "the proton's relay", "here": "none"}, {"series": "A molecule breaks one of a surface atom's bonds (the etchant: H₂O; the proton's relay: none; the atom's end groups: (OH)₂; the atom's bonds to the solid: 2; the earlier steps: 1 × H₂O; the kind of bond: one to the solid)", "what_changes": "the surface and its site, and where an atom has unlike bonds the one that breaks", "here": "4H-SiC(0001), with one H on each top Si atom; site 1; (*C)₂Si(OH)₂; bond to *C (a back bond)"}, {"series": "A molecule breaks one of a surface atom's bonds (the etchant: H₂O; the proton's relay: none; the surface: 4H-SiC(0001), with one H on each top Si atom; the site: 1; the atom's end groups at first: (OH); the kind of bond: one to the solid; the earlier steps' gas: H₂O)", "what_changes": "the number of earlier steps on that atom", "here": "1, (*C)₂Si(OH)₂, bond to *C (a back bond)"}], "method": {"slab": "The slab was cut from the bulk crystal, with 4 bilayers and an H-capped back. The lowest bilayer and its H are held. For this record DFT relaxed all but the 36 held atoms of the slab's 124 (Si₄₈C₄₈H₂₆O₂), in a periodic cell of 10.65 by 10.65 Å at 120° (0.98 nm²) that is 27.5 Å high. The cell's sides and the held atoms' places were set beforehand, with our DFT code, another plane-wave PAW code.", "dft": "Plane-wave PAW DFT in VASP 6.6.1, with a cutoff of 500 eV, the Γ point alone, Gaussian smearing of 0.01 eV and a dipole correction. Each gas is one molecule in a box, at the same cutoff. The PAW datasets are VASP's C_GW_new, H_GW, O_GW_new and Si, whose projectors are applied in real space on slabs. Structures were converged on r²SCAN+rVV10's own forces, to 0.03 eV/Å unless a doubt says otherwise, by our optimiser, in which a learned potential only chooses the next point. Each energy is then a single point from a fresh start, with its total moment held at a whole number. Where a closed shell on a slab had orbitals that polarise easily, or a narrow gap, a start with opposed moments was tried too, and a triplet if that won, if the gap was narrow or, in r²SCAN+rVV10, if one atom had filled and empty levels close together. A molecule with a small gap was tried at other total moments. Other methods began from r²SCAN+rVV10's moments, and on a slab kept an open shell's total. The lowest state is given, and that search can miss a lower one. The values in HSE06-D3(BJ), rev-vdW-DF2 and RPBE are such single points on r²SCAN+rVV10's structures, and not those methods' own minima or saddles. RPBE has no dispersion term, so can put a state that dispersion binds, as it does a large adsorbed molecule, far too high. Short launches in RPBE start each run, seed its spins, and print the charges of r²SCAN+rVV10's orbitals, which they then hold still. Their energies and forces, of which VASP can warn, aren't used. HSE06's exact exchange is on VASP's coarser grid (PRECFOCK = Fast), which by an estimate puts about 1% of such cases off by 0.02 to 0.05 eV, or over 10% of a small value.", "search": "Paths were searched with the potential PET-MAD (PET-MAD-S 1.6, learned from r²SCAN without spin), with D3(BJ) added. From 2 choices of reacting atoms it relaxed 101 poses with the bonds half made, tried to climb from 8 of them to saddles, and drove the bonds from 10 other starts, and found 18 paths, repeats included. 7 of the lowest paths were then tried in DFT. The record gives one that runs downhill from the gas if there is one, and otherwise the lowest, preferring those without side reactions. Each saddle has a negative curvature in DFT, and was followed down on both sides. A lower path, or another reaction altogether, may exist. Any barrier between the gas and the path's start wasn't searched for in DFT. Beside those counts, a second search from 27 new starts, with another learned potential, offered DFT two further paths. The path that is given came from it. The lowest product was also sought by a second search, from new starts.", "zero_point_terms": "They are harmonic, from the vibrations of 17 atoms at and around the reacting bonds, with all the others held. DFT's are from central differences of 0.03 Å, which soften the turning of an X–H, so that a free H₂'s or HF's reads up to about 200i cm⁻¹. "}, "known_errors": ["Where 17 saddles from the same search were set against experiments, mostly for small molecules on silicon and metals, r²SCAN+rVV10's energy from the gas was off by 0.38 eV on average (70% of their mean size), and too low in 16. Against seven measured activation energies of eliminations from silanes, halodisilanes and germanes in the gas, r²SCAN+rVV10 with zero-point terms was off by 0.18 eV on average (8%), and missed our mark on the changes between like reactions (0.28 eV off, or about 100% of their mean size). On those molecules ωB97M-V (7%) and CCSD(T) (5%) met our marks. The highest step of one atom's removal didn't predict the measured activation energies of eight whole etches of Si and SiO₂, and missed our mark. Three of those, all by halogens or their atoms, had a stage for which no path to a stable product was found, and the other five were off by 0.8 eV on average (about 80%). These checks, and any counts of repeated searches, are from calculations in our DFT code, another code. The quickest 26 of 28 steps that were searched afresh in both codes had the same sort of outcome, though in one a search found only a part of the path. Their r²SCAN+rVV10 barriers and other energies differed by a mean 0.018 eV (under 2%), and by at most 0.05 eV but for two reaction energies (0.13 and 0.28 eV), whose searches probably found different products. The other 2 weren't compared.", "In a random 44 steps with a whole barrier, a harder search from another seed moved that by a mean 0.04 eV (3%), and lowered no highest saddle by over 0.05 eV, but in two it found only a barrier 0.3 or 0.5 eV (5 or 48%) higher. Of eight with a partial or stray path, it lowered one by 1.05 eV (75% of those barriers' mean). Of 11 with no barrier, it gave a saddle in one. ", "Energies are electronic ones, extrapolated to no smearing, with no zero-point, thermal or entropy terms and no spin–orbit coupling. They hold for this slab and coverage, and the slab's size wasn't varied for this case.", "A surface that earlier steps prepared may not be in its lowest form. ", "An earlier step can leave the site far uphill, by up to 4 eV on diamond and SiC and about 1 eV on H-ended (110) faces of Si and Ge. The next step can relieve that strain, which may then be half or more of its reaction energy."], "reacting_bonds": {"mechanism_searched": "The reacting Si atom gains OH, and the C atom from which it parts gains H.", "site_and_mechanism": "directly", "bonds_to_form": ["Si85–O125", "C82–H126"], "bonds_to_break": ["O125–H126", "Si85–C82"]}, "outcome": "One saddle was found on the path.", "values": [{"quantity": "barrier", "definition": "The energy of the saddle less that of the path's start.", "eV": {"r²SCAN+rVV10": 2.21, "HSE06-D3(BJ)": 2.28, "rev-vdW-DF2": 2.26, "RPBE": 2.43}, "agreement": "The slab's 3 methods with dispersion span 0.07 eV, or 3% of r²SCAN+rVV10's value.", "zero_point_term_to_add_eV": {"r²SCAN+rVV10": -0.01}}, {"quantity": "saddle's energy from the gas", "definition": "The energy of the saddle less that of the reactants apart. It's negative where the saddle lies below the gas's level.", "eV": {"r²SCAN+rVV10": 1.79, "HSE06-D3(BJ)": 1.89, "rev-vdW-DF2": 1.87, "RPBE": 2.29}, "agreement": "The slab's 3 methods with dispersion agree on the sign, and span 0.10 eV, or 6% of r²SCAN+rVV10's value. RPBE, without dispersion, has the same sign as r²SCAN+rVV10.", "zero_point_term_to_add_eV": {"r²SCAN+rVV10": 0.07}}, {"quantity": "reverse barrier", "definition": "The energy of the saddle less that of the path's end.", "eV": {"r²SCAN+rVV10": 2.37, "HSE06-D3(BJ)": 2.32, "rev-vdW-DF2": 2.28, "RPBE": 2.34}, "agreement": "The slab's 3 methods with dispersion span 0.09 eV, or 4% of r²SCAN+rVV10's value.", "zero_point_term_to_add_eV": {"r²SCAN+rVV10": -0.03}}, {"quantity": "adsorption energy", "definition": "The energy of the path's start less that of the reactants apart. It's negative where the gas binds, before it reacts. Only places near the reacting sites were searched.", "eV": {"r²SCAN+rVV10": -0.42, "HSE06-D3(BJ)": -0.39, "rev-vdW-DF2": -0.4, "RPBE": -0.14}, "agreement": "The slab's 3 methods with dispersion agree on the sign, and span 0.03 eV, or 7% of r²SCAN+rVV10's value. RPBE, without dispersion, has the same sign as r²SCAN+rVV10.", "zero_point_term_to_add_eV": {"r²SCAN+rVV10": 0.08}}, {"quantity": "reaction energy", "definition": "The energy of the path's end less that of the reactants apart. It's negative where the step releases energy. The product is the minimum in which this path ends, and may not be the lowest.", "eV": {"r²SCAN+rVV10": -0.58, "HSE06-D3(BJ)": -0.43, "rev-vdW-DF2": -0.41, "RPBE": -0.05}, "agreement": "The slab's 3 methods with dispersion agree on the sign, and span 0.17 eV, or 29% of r²SCAN+rVV10's value. RPBE, without dispersion, has the same sign as r²SCAN+rVV10.", "zero_point_term_to_add_eV": {"r²SCAN+rVV10": 0.09}}], "rate_constants": {"about": "log₁₀ of rates in s⁻¹ over one saddle at one site, by harmonic transition-state theory. Each takes its method's energies, and r²SCAN+rVV10's quantum vibrations of the atoms that the zero-point terms cover, with those under 50 cm⁻¹ raised to that. The spread is that of the methods with dispersion. It isn't the whole error, since tunnelling, other paths, anharmonic motion and the other atoms' entropy are left out. None is given where a barrier is too low for the theory, or from a molecule that the method binds by under 3kT. They haven't been checked against measurements, and aren't rates of growth or etching.", "tables": [{"of": "From the gas over the saddle. It's for a free site and an ideal gas at 1 Torr, and holds while adsorbed molecules mostly desorb again. None is given where they would mostly fill the site.", "rates": [{"celsius": 25, "log10_per_second": {"r²SCAN+rVV10": -29.4, "HSE06-D3(BJ)": -31.0, "rev-vdW-DF2": -30.7, "RPBE": -37.8}, "spread_in_decades": 1.6}, {"celsius": 250, "log10_per_second": {"r²SCAN+rVV10": -16.2, "HSE06-D3(BJ)": -17.1, "rev-vdW-DF2": -16.9, "RPBE": -21.0}, "spread_in_decades": 0.9}, {"celsius": 600, "log10_per_second": {"r²SCAN+rVV10": -9.1, "HSE06-D3(BJ)": -9.6, "rev-vdW-DF2": -9.5, "RPBE": -12.0}, "spread_in_decades": 0.5}]}, {"of": "From the path's start over the saddle. The molecule can desorb instead, so this doesn't rank gases by how readily they react.", "rates": [{"celsius": 25, "log10_per_second": {"r²SCAN+rVV10": -25.7, "HSE06-D3(BJ)": -26.9, "rev-vdW-DF2": -26.7, "RPBE": null}, "spread_in_decades": 1.2}, {"celsius": 250, "log10_per_second": {"r²SCAN+rVV10": -10.0, "HSE06-D3(BJ)": -10.6, "rev-vdW-DF2": -10.5, "RPBE": null}, "spread_in_decades": 0.6}, {"celsius": 600, "log10_per_second": {"r²SCAN+rVV10": -1.6, "HSE06-D3(BJ)": -2.0, "rev-vdW-DF2": -2.0, "RPBE": null}, "spread_in_decades": 0.4}]}, {"of": "Backwards from the path's end over the saddle.", "rates": [{"celsius": 25, "log10_per_second": {"r²SCAN+rVV10": -27.4, "HSE06-D3(BJ)": -26.4, "rev-vdW-DF2": -25.8, "RPBE": -26.8}, "spread_in_decades": 1.6}, {"celsius": 250, "log10_per_second": {"r²SCAN+rVV10": -10.3, "HSE06-D3(BJ)": -9.8, "rev-vdW-DF2": -9.5, "RPBE": -10.0}, "spread_in_decades": 0.8}, {"celsius": 600, "log10_per_second": {"r²SCAN+rVV10": -1.3, "HSE06-D3(BJ)": -1.0, "rev-vdW-DF2": -0.8, "RPBE": -1.1}, "spread_in_decades": 0.5}]}]}, "notes": ["A separate search over sites and conformers found no product of this equation alone that lies more than 0.05 eV below this path's."], "states": {"about": "All of these are r²SCAN+rVV10's, unless a key names another method. An atom's number is its place in the cell, and a bonded neighbour is any atom within about 1.3 times the sum of the covalent radii, which at a saddle can be a mere contact. Energies count from the surface before the step, with any arriving gas far away. An imaginary wavenumber is from DFT's curvature along a direction that the optimiser's model gave, so its size is roughly a lower limit. Stiff vibrations are the harmonic ones above 1300 cm⁻¹, of the atoms around the reacting bonds alone. A slab's gap and edges are those of the whole thin slab at its k-points, surface states and underside included, so they aren't the material's own. Where a molecule has no bound empty level, its LUMO is a state of its box. The dipole is the whole cell's, and is positive where its positive end is on top. Bader's charges are from VASP's smooth valence density, in basins that critic2 found, and in tests lay up to 0.23 e from those of our DFT code (about 6% of Si's, and 10% of H's). ", "in_order": [{"state": "the surface before the step", "is": "a minimum", "lengths_Å": {"Si85–C82": 1.91}, "stiff_vibrations_per_cm": [2180, 2188, 2196, 3791, 3848], "bonded_neighbours_Å": {"C82": "Si94 1.88, Si96 1.89, Si85 1.91, Si70 1.96", "Si85": "O122 1.66, O120 1.66, C73 1.91, C82 1.91"}, "bader_charges_e": {"C82": -2.71, "Si85": 2.96}, "gap_eV": {"r²SCAN+rVV10": 2.78, "HSE06-D3(BJ)": 3.38}, "band_edges_from_the_vacuum_eV": {"r²SCAN+rVV10": {"highest_filled": -5.89, "lowest_empty": -3.11}, "HSE06-D3(BJ)": {"highest_filled": -6.29, "lowest_empty": -2.91}}, "dipole_e_Å": -0.91}, {"state": "the arriving gas", "is": "a molecule of H₂O", "lengths_Å": {"O125–H126": 0.96}, "stiff_vibrations_per_cm": [1629, 3778, 3882], "bonded_neighbours_Å": {"O125": "H126 0.96, H127 0.96", "H126": "O125 0.96"}, "bader_charges_e": {"O125": -1.25, "H126": 0.62}, "homo_lumo_gap_eV": {"r²SCAN+rVV10": 7.19, "HSE06-D3(BJ)": 7.95}}, {"state": "the path's start", "is": "a minimum", "energy_eV": -0.42, "lengths_Å": {"Si85–O125": 3.54, "C82–H126": 3.96, "O125–H126": 0.97, "Si85–C82": 1.9}, "stiff_vibrations_per_cm": [1617, 2145, 2151, 2226, 3387, 3709, 3770, 3840], "bonded_neighbours_Å": {"C82": "Si94 1.88, Si85 1.90, Si96 1.90, Si70 1.96", "Si85": "O122 1.64, O120 1.67, C73 1.90, C82 1.90", "O125": "H127 0.96, H126 0.97", "H126": "O125 0.97"}, "bader_charges_e": {"C82": -2.71, "Si85": 2.96, "O125": -1.25, "H126": 0.64, "sum over the atoms from the gas": 0.02}, "gap_eV": {"r²SCAN+rVV10": 2.77, "HSE06-D3(BJ)": 3.38}, "dipole_e_Å": -0.79}, {"state": "the saddle", "is": "a saddle", "energy_eV": 1.79, "lengths_Å": {"Si85–O125": 1.76, "C82–H126": 2.14, "O125–H126": 1.0, "Si85–C82": 3.23}, "angles_deg": {"H126–O125–Si85": 111, "C82–Si85–O125": 64, "O125–H126–C82": 133, "Si85–C82–H126": 46}, "imaginary_wavenumber_per_cm": 433, "stiff_vibrations_per_cm": [1574, 2059, 2101, 2180, 3113, 3292, 3669, 3716], "bonded_neighbours_Å": {"C82": "Si94 1.80, Si96 1.81, Si70 1.82", "Si85": "O120 1.62, O122 1.63, O125 1.76, C73 1.92", "O125": "H127 0.99, H126 1.00, Si85 1.76", "H126": "O125 1.00"}, "bader_charges_e": {"C82": -2.67, "Si85": 3.01, "O125": -1.42, "H126": 0.67, "sum over the atoms from the gas": -0.07}, "gap_eV": {"r²SCAN+rVV10": 2.15, "HSE06-D3(BJ)": 2.74}, "dipole_e_Å": -0.91}, {"state": "the path's end", "is": "a minimum", "energy_eV": -0.58, "lengths_Å": {"Si85–O125": 1.63, "C82–H126": 1.08, "O125–H126": 2.25, "Si85–C82": 3.59}, "stiff_vibrations_per_cm": [2160, 2178, 2211, 3180, 3817, 3823, 3829], "bonded_neighbours_Å": {"C82": "H126 1.08, Si94 1.85, Si96 1.86, Si70 1.87", "Si85": "O125 1.63, O122 1.63, O120 1.64, C73 1.94", "O125": "H127 0.96, Si85 1.63", "H126": "C82 1.08"}, "bader_charges_e": {"C82": -2.12, "Si85": 3.1, "O125": -1.48, "H126": 0.05, "sum over the atoms from the gas": -0.75}, "gap_eV": {"r²SCAN+rVV10": 2.81, "HSE06-D3(BJ)": 3.42}, "dipole_e_Å": -0.78}]}, "structures": {"about": "Positions in Å of the reacting groups and the atoms that hold them, with the vacuum along +z. The minima and saddles are r²SCAN+rVV10's. The slab is periodic in its plane, so two bonded atoms may be printed a cell apart.", "the path's start": "Si70 7.13 3.08 12.86; C73 9.79 4.54 14.80; C82 7.15 3.01 14.82; Si85 8.28 4.12 15.87; Si94 5.34 3.05 15.31; Si96 8.00 1.38 15.30; O120 8.75 3.09 17.11; O122 7.67 5.31 16.83; O125 7.06 4.10 19.20; H126 7.25 3.26 18.77; H127 6.10 4.11 19.32", "the saddle": "Si70 7.10 3.06 12.85; C73 9.86 4.60 15.10; C82 7.05 2.96 14.67; Si85 8.89 4.59 16.76; Si94 5.32 3.01 15.17; Si96 7.96 1.51 15.26; O120 9.16 3.31 17.72; O122 9.00 5.96 17.62; O125 7.17 4.52 17.12; H126 6.72 3.79 16.61; H127 6.61 5.34 17.07", "the path's end": "Si70 7.09 3.04 12.77; C73 9.90 4.62 15.06; C82 7.05 2.92 14.63; Si85 9.25 4.65 16.88; Si94 5.32 3.05 15.27; Si96 7.99 1.45 15.28; O120 10.43 4.62 18.03; O122 8.40 5.97 17.32; O125 8.24 3.39 17.11; H126 7.61 3.78 14.99; H127 8.13 3.10 18.02"}, "notes_on_the_results": {"doubts": ["It ends on a hexagonally stacked bilayer, which is one of this polytype's two sorts of terrace."]}, "run_times": ["relaxations with the learned potential PET-MAD and D3(BJ), 2 runs (121 to 124 atoms): 88 to 375 s each on 8 vCPUs (AMD EPYC).", "r²SCAN+rVV10 relaxation in VASP, with the learned potential PET-MAD choosing the steps (121 atoms): 442 s on 16 vCPUs (AMD EPYC).", "r²SCAN+rVV10 single point in VASP, after a rough start in RPBE, 17 runs (121 to 127 atoms): 179 to 300 s each on 32 vCPUs (AMD EPYC, Intel Xeon).", "search for the lowest product with the learned potential PET-MAD and D3(BJ), 2 runs (124 to 127 atoms): 429 to 604 s each on 16 vCPUs (AMD EPYC).", "r²SCAN+rVV10 relaxation in VASP, with the learned potential PET-MAD choosing the steps, 13 runs (121 to 127 atoms): 190 to 500 s each on 32 vCPUs (AMD EPYC).", "r²SCAN+rVV10 relaxation of a molecule in VASP, with the learned potential PET-MAD choosing the steps (3 atoms): 79 s on 8 vCPUs (AMD EPYC).", "r²SCAN+rVV10 single point of a molecule in VASP, after a rough start in RPBE (3 atoms): 91 s on 8 vCPUs (AMD EPYC).", "search for the step's paths with the learned potential PET-MAD and D3(BJ) (127 atoms): 3,925 s on 16 vCPUs (Intel Xeon).", "starts for a second search with the learned potential PET-MAD and D3(BJ) (127 atoms): 234 s on 8 vCPUs (Intel Xeon).", "searches for saddles and their ends with a learned potential, and not DFT (127 atoms): 53 s on one shared H100.", "single points on a second search's paths with the learned potential PET-MAD and D3(BJ) (127 atoms): 90 s on 4 vCPUs (Intel Xeon).", "r²SCAN+rVV10 search for saddles and their ends in VASP, with the learned potential PET-MAD choosing the steps (127 atoms): 7,282 s on 32 vCPUs (Intel Xeon).", "first guesses at the step's saddles with the learned potential PET-MAD and D3(BJ) (127 atoms): 302 s on 16 vCPUs (Intel Xeon).", "relaxations with a learned potential, and not DFT (127 atoms): 79 s on one shared H100.", "checks of the proposed structures with the learned potential PET-MAD and D3(BJ) (127 atoms): 22 s on 8 vCPUs (AMD EPYC).", "rev-vdW-DF2 single point of a molecule in VASP, after a rough start in RPBE (3 atoms): 38 s on 8 vCPUs (Intel Xeon).", "RPBE single point of a molecule in VASP, after a rough start in RPBE (3 atoms): 19 s on 8 vCPUs (Intel Xeon).", "HSE06-D3(BJ) single point of a molecule in VASP, after a rough start in RPBE (3 atoms): 25 s on 8 vCPUs (Intel Xeon).", "rev-vdW-DF2 single point in VASP, after a rough start in RPBE, 4 runs (124 to 127 atoms): 123 to 154 s each on 16 vCPUs (AMD EPYC, Intel Xeon).", "RPBE single point in VASP, after a rough start in RPBE, 4 runs (124 to 127 atoms): 119 to 195 s each on 16 vCPUs (AMD EPYC).", "HSE06-D3(BJ) single point in VASP, after a rough start in RPBE, 4 runs (124 to 127 atoms): 260 to 338 s each on 32 vCPUs (AMD EPYC, Intel Xeon).", "r²SCAN+rVV10 force constants by finite differences in VASP, 4 runs (124 to 127 atoms): 4,539 to 5,506 s each on 32 vCPUs (AMD EPYC).", "r²SCAN+rVV10 force constants by finite differences in VASP (3 atoms): 425 s on 8 vCPUs (Intel Xeon)."]}